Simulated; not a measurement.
{"formula": "YCo2AlC", "space_group": "Cmcm", "property": "electric field gradients and quadrupole couplings", "method": {"name": "r²SCAN", "program": "dft", "known_error": "In our tests on 74 crystals, 83 quadrupole couplings of various elements lay typically 10% from the measured ones, and within 25% four times in five, though small ones can be far off."}, "notes": ["The gradients are for atoms at rest. Vzz is the tensor's principal value of largest size. A coupling is the size of eQVzz/h, for the isotope's tabulated quadrupole moment Q (Stone, IAEA, INDC(NDS)-0833, 2021).", "The remaining notes are on the crystal's structure and ground state.", "r²SCAN puts the magnetic metals Cr, Fe and Co too low in energy beside many of their compounds, so one that has been made can seem unstable, most of all where that element is among its competing phases."], "caution": "Some of these results are doubtful; see the notes after them.", "values": {"sites": {"Y": {"Vzz_1e21_V_per_m2": -2.67, "asymmetry": 0.13}, "Co": {"Vzz_1e21_V_per_m2": 4.89, "asymmetry": 0.79, "isotope": "59Co", "quadrupole_coupling_size_MHz": 49.7, "highest_NQR_line_MHz": 9.93}, "Al": {"Vzz_1e21_V_per_m2": 2.13, "asymmetry": 0.17, "Vzz_axis": "along b", "isotope": "27Al", "quadrupole_coupling_size_MHz": 7.57, "highest_NQR_line_MHz": 2.26}, "C": {"Vzz_1e21_V_per_m2": -2.84, "asymmetry": 0.27}}}, "structure": {"cell": {"a": 3.81, "b": 10.537, "c": 6.772}, "sites": [["Y", "4c", 0, 0.4459, 0.25], ["Co", "8f", 0, 0.16, 0.0594], ["Al", "4c", 0, 0.7259, 0.25], ["C", "4a", 0, 0, 0]], "relaxed_in": "r²SCAN", "starting_structure": "a calculated one from the Alexandria database"}, "ground_state": {"method": "r²SCAN", "program": "dft", "energy_above_hull_meV_per_atom": 95, "magnetic_order": "none"}, "notes_on_the_results": {"notes": ["By Löwdin's projections, Al's p orbital along the axis of Vzz holds 0.78 electrons, and the two across it 0.87 each on average. These counts move charge from anions to cations, so they compare only between sites with like neighbours, and to about 0.03 electron. In our tests an imbalance of under 0.2 electron followed the gradient poorly.", "At Y, Co and C, a coarser mesh of k-points may change the gradient by up to a quarter, or by 0.04 × 10²¹ V/m² where it is small."]}, "run_times": {"this_property": ["r²SCAN single point with electric field gradients, 2 runs (10 atoms): 15 s (1,344 k-points) and 24 s (2,916 k-points) on 16 vCPUs (AMD EPYC).", "r²SCAN single point (10 atoms, 750 k-points): 37 s on 4 vCPUs (AMD EPYC).", "Together these used 13 vCPU-minutes."]}}